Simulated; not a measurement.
{"formula": "C3H12N12O2", "space_group": "P-1", "property": "refractive index and optical absorption", "method": {"name": "r²SCAN+rVV10 by independent particles, moved to HSE06's gap, without excitons, local fields, phonons or spin–orbit coupling", "program": "dft", "known_error": "In our tests on three crystals of molecules or rare-gas atoms the refractive index was 6 to 9% too high, partly because their relaxed cells are denser than the measured ones."}, "notes": ["Local fields, which are strong in a molecule or a molecular ion, would lower the index most along its bonds, and can halve the birefringence, though they hardly changed a carbonate's.", "The onsets rest on HSE06's gap, which is too narrow in such crystals, and leave out excitons, which lower a real edge and so take back much of that error, or reverse it. In our two tests, that gap lay 0.3 and 0.4 eV above the measured edge of absorption.", "Coordinates of k are in the reciprocal axes of the conventional cell.", "The remaining notes are on the crystal's structure and ground state.", "In a crystal of molecules, the gap in r²SCAN+rVV10 was typically 35 to 45% narrower than by G₀W₀ in our tests."], "structure": {"cell": {"a": 6.644, "b": 7.54, "c": 10.806, "alpha": 97.2, "beta": 104.71, "gamma": 104.07}, "sites": [["C", "2i", 0.0769, 0.2899, 0.4981], ["C", "2i", 0.2403, 0.1983, 0.9909], ["C", "2i", 0.2783, 0.6709, 0.0456], ["H", "2i", 0.0062, 0.2605, 0.2225], ["H", "2i", 0.1009, 0.3838, 0.6853], ["H", "2i", 0.102, 0.1342, 1.0229], ["H", "2i", 0.1709, 0.1237, 0.2487], ["H", "2i", 0.1876, 0.9217, 0.6125], ["H", "2i", 0.266, 0.9474, 0.4066], ["H", "2i", 0.2211, 0.1278, 0.8926], ["H", "2i", 0.3226, 0.3901, 0.4238], ["H", "2i", 0.3716, 0.7941, 0.473], ["H", "2i", 0.3893, 0.1944, 0.0596], ["H", "2i", 0.3921, 0.6525, 0.6796], ["H", "2i", 0.4716, 0.4697, 0.7158], ["O", "2i", 0.4229, 0.1678, 0.7249], ["O", "2i", 0.4508, 0.0727, 0.2778], ["N", "2i", 0.0649, 0.1787, 0.2828], ["N", "2i", 0.119, 0.8291, 0.5258], ["N", "2i", 0.158, 0.4444, 0.881], ["N", "2i", 0.1647, 0.4127, 0.6111], ["N", "2i", 0.1818, 0.2871, 0.4079], ["N", "2i", 0.1765, 0.622, 0.9148], ["N", "2i", 0.2291, 0.8206, 0.4318], ["N", "2i", 0.246, 0.3905, 0.9873], ["N", "2i", 0.3024, 0.8481, 0.1062], ["N", "2i", 0.3239, 0.5248, 0.0935], ["N", "2i", 0.3835, 0.5189, 0.6428], ["N", "2i", 0.4455, 0.9132, 0.2206]], "relaxed_in": "r²SCAN+rVV10", "starting_structure": "a measured one from the Crystallography Open Database"}, "values": {"refractive_index_at_long_wavelengths": 1.71, "electronic_permittivity": 2.93, "refractive_index_at_589_nm": 1.75, "refractive_index_at_589_nm_by_polarisation": {"at 29° from a": 1.6, "at 37° from b": 1.72, "at 53° from c": 1.92}, "birefringence_at_long_wavelengths": 0.276, "birefringence_at_589_nm": 0.32, "abbe_number": 25, "onset_of_direct_absorption_at_1_per_μm_eV": 4.49, "onset_above_band_gap_eV": 0.04, "onset_of_direct_absorption_at_10_per_μm_eV": 4.49, "direct_absorption_at_589_nm_per_μm": 0, "efficiency_of_an_ideal_solar_cell_0.5_μm_thick_by_direct_absorption_percent": 0.0}, "ground_state": {"method": "r²SCAN+rVV10", "program": "dft", "energy_above_hull_meV_per_atom": 370, "magnetic_order": "none"}, "notes_on_the_results": {"notes": ["Every transition is moved up by 0.94 eV, which makes the least direct gap 4.49 eV, as in HSE06. The band gap in HSE06 is 4.45 eV, and without phonons nothing is absorbed between the two.", "The transition across r²SCAN+rVV10's least direct gap, at the zone-boundary point k = (−0.5, 0.5, 0.5), is allowed: its Kane energy 2|p|²/m is 1.17 eV, as a mean over polarisations.", "Some polarisation reaches 1 per μm at 4.49 eV, and at 4.83 eV all of them do, a spread of 0.34 eV. The first polarisation lies at 49° from b and the last at 39° from c, 89° apart.", "Up to 11 eV, the mean ε₂, smoothed by 0.1 eV, has 6 peaks, of which the lowest in energy and the most prominent are 3.1 at 4.6 eV, 1.5 at 6.3 eV, 3.1 at 7.6 eV and 1.4 at 8.1 eV.", "The remaining notes are on the crystal's structure and ground state.", "Its volume ends 5% smaller than in the measured structure from which it began. The calculation leaves out thermal and zero-point expansion."]}, "run_times": {"this_property": ["HSE06 single point with band energies (58 atoms, 18 k-points, bands at 7 k-points): 64 s on 16 vCPUs (Intel Xeon).", "r²SCAN+rVV10 single point with independent-particle optics (58 atoms, 40 k-points, 20-point k-mesh for the optics, 225 bands, k·p interpolation between the k-points): 52 s on 16 vCPUs (Intel Xeon).", "r²SCAN+rVV10 single point with independent-particle optics (58 atoms, 40 k-points, 1 k-point for the optics, 84 empty bands): 61 s on 16 vCPUs (Intel Xeon).", "Together these used 47 vCPU-minutes."]}}